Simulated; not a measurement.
{"formula": "Pd6CuGa2", "space_group": "P4_2/mnm", "property": "Bader charges", "method": {"name": "r²SCAN, with Bader's analysis of the density", "program": "our DFT code", "known_error": "In our tests on over 100 crystals, our DFT code's and VASP's mean charges of an element differed by 0.01 e in the median, and by about 0.3 e at most, in perchlorates, where our DFT code's match a calculation with all the electrons."}, "notes": ["A Bader charge is not an oxidation state: in a salt it's usually smaller, and in an alloy it also counts how the atoms share the space.", "Our own script averages the atoms' charges, and gives any maximum of the density on a bond between two like atoms of a non-metal or metalloid to those atoms.", "Electrons between the atoms, as in an electride, count as an atom's unless the density has a maximum there."], "structure": {"cell": {"a": 7.903, "c": 4.106}, "sites": [["Pd", "4f", 0.3693, 0.3693, 0], ["Pd", "8i", 0.0236, 0.3236, 0], ["Cu", "2a", 0, 0, 0], ["Ga", "4g", 0.3041, 0.6959, 0]], "relaxed_in": "r²SCAN", "starting_structure": "a calculated one from the Alexandria database"}, "values": {"mean_charges_e": {"Pd": -0.27, "Cu": 0.26, "Ga": 0.68}, "mean_basin_volumes_Å3": {"Pd": 15.8, "Cu": 10.5, "Ga": 11.6}}, "ground_state": {"method": "r²SCAN", "program": "our DFT code", "energy_above_hull_meV_per_atom": 11, "magnetic_order": "none"}, "run_times": {"this_property": ["Our DFT code, r²SCAN single point with Bader charges (18 atoms, 350 k-points): 1.8 min on 4 vCPUs (Intel Xeon)."]}}